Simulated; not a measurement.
{"formula": "Ge2S3", "space_group": "Pnma", "property": "point defect", "of": {"defect": "Cl on S's site", "site": ["S", "4c", 0.1759, 0.25, -0.0011]}, "method": {"name": "r²SCAN+rVV10 supercell at one k-point, searched from several starting structures in PBEsol, corrected for its size, and set against HSE06's band edges", "program": "VASP 6.6.1, with our DFT code for the band edges and the permittivity, and pydefect 0.10.1 for the correction"}, "notes": ["Only the nearest neighbours are listed, so longer bonds may be left out."], "caution": "Some of these results are doubtful; see the notes after them.", "values": {"host_band_gap_eV": 0.99, "stable_charges": [1, 0], "further_charges_may_be_stable": true, "transition_levels": [{"charges": "+1/0", "above_valence_band_eV": null, "below_conduction_band_eV": null}], "formation_energy_with_fermi_level_at_valence_band_top_eV": {"+1": -0.33, "0": null}, "formation_energy_with_fermi_level_in_mid_gap_eV": 0.16, "growth_for_these_energies": {"favours_the_defect": "most", "chemical_potentials_from_elements_at_0_K_eV": {"Cl": -1.44, "S": -0.6}, "in_equilibrium_with": ["the phases into which the crystal would decompose, in its place", "elemental Ge", "solid GeS₂ from the Materials Project", "solid GeCl₄ from the Materials Project"]}}, "structure": {"cell": {"a": 8.741, "b": 3.472, "c": 13.639}, "sites": [["Ge", "4c", 0.0546, 0.25, 0.1631], ["Ge", "4c", 0.1523, 0.25, 0.5518], ["S", "4c", 0.025, 0.25, 0.3962], ["S", "4c", 0.1759, 0.25, -0.0011], ["S", "4c", 0.2664, 0.25, 0.709]], "relaxed_in": "r²SCAN+rVV10", "starting_structure": "a guess, made by putting other elements into another crystal's structure, and relaxing or resizing it with learned potentials"}, "ground_state": {"method": "r²SCAN+rVV10", "program": "our DFT code", "energy_above_hull_meV_per_atom": 83, "magnetic_order": "none"}, "notes_on_the_results": {"notes": ["Charges from +1 to −1 were calculated, in a supercell of 80 atoms whose images lie 11.2 Å apart. There, at one mean-value k-point, away from Γ, VASP relaxed twelve defect structures with PBEsol, and then, with r²SCAN+rVV10, the best at each charge that the defect held. A relaxation stops, often at its first step in the second functional, once it is predicted to gain under 4 meV more in the first or 8 meV in the second, and that gain is counted. One that runs out of steps may have up to 50 meV left. The size correction (after Kumagai and Oba) uses a static permittivity of 13 to 21 by axis. Of three sites it is on the one that is lowest at a charge of +1, by 0.05 and 0.21 eV in PBEsol. Its other charges were started only there, and on another site its levels may differ.", "Aligned by the mean electrostatic potential, HSE06's valence-band top lies 0.24 eV below r²SCAN+rVV10's, and its conduction-band bottom 0.23 eV above r²SCAN+rVV10's, whose gap is 0.52 eV with the supercell's settings. Unless it is said below, a deep level stays put while those edges move, so its depth changes by that edge's shift.", "The level (+1/0) isn't settled: at a charge of 0, not every starting structure settled in the search for a distortion that traps its electron. It isn't known whether the defect can turn negative.", "At a charge of +1, it has 3 Ge at 2.66 to 2.72 Å, where S had 3 Ge at 2.41 to 2.48 Å.", "These energies put the crystal 83 meV per atom above its competing phases of other formulas, so it is taken as level with them, which narrows the chemical potentials' range or fixes them.", "At a charge of −1 the extra electrons spread widely from each of the search's usual starting structures that settled in PBEsol, whose conduction band lies too low. So four distorted starting structures were relaxed again at a k-point where that band lies 0.21 eV higher. None gave a settled structure with those electrons localised in the gap. A DX centre isn't ruled out.", "These further numbers aren't settled. With a calculated band mass of 0.71 free-electron masses, a hydrogen-like model would bind the electron at a charge of 0 by roughly 0.038 eV.", "These numbers aren't settled, and are only for information. With the Fermi level at the valence-band top, the formation energy came out at 0.62 eV or less at a charge of 0. A bound isn't a run's energy, but that of the next charge with a weakly bound carrier added.", "With the Fermi level at the valence-band top, the formation energy is 1.67 eV at a charge of −1. By these runs that charge is never stable, and in a larger cell the defect may not keep it.", "Cl₂ is taken as no richer than at 1000 K and 1 bar, and all else is at 0 K. With the Fermi level less than 0.33 eV above the valence-band top its energy is below zero, so it would form until it had pushed the Fermi level back. No growth is in equilibrium with so unstable a crystal. Its own atoms' chemical potentials are on average 0.08 eV higher than those that are used, and one element's may be many times that, which would shift the formation energies, but not the levels.", "The remaining notes are on the crystal's structure and ground state.", "At its size, the gap in r²SCAN+rVV10 is typically 20 to 40% too narrow, by our tests, and can be under half the real one."], "on_the_method": {"known_error": "Twenty donors' levels were 0.15 eV from measured ones on average, but the seven deeper than 0.1 eV were 0.4 off and the worst 1.4; formation energies were 0.5 eV off for Schottky and Frenkel pairs, nearly all in halides, and a like calculation of neutral oxygen vacancies was 0.8 eV off."}}, "run_times": {"this_property": ["Our DFT code, r²SCAN single point, 2 runs (20 atoms): 10 s (20 k-points) and 21 s (96 k-points) on 4 vCPUs.", "Our DFT code, r²SCAN single point with band energies, 2 runs (20 atoms, 60 k-points): 8 s (bands at 26 k-points) and 14 s (bands at 85 k-points) on 16 vCPUs (AMD EPYC).", "Our DFT code, r²SCAN single point with band energies (20 atoms, 60 k-points, bands at 7 k-points): 15 s on 4 vCPUs (AMD EPYC).", "Our DFT code, HSE06 single point with band energies (20 atoms, 32 k-points, bands at 5 k-points): 3.5 min on 32 vCPUs (AMD EPYC).", "Our DFT code, r²SCAN single point with band energies (20 atoms, 72 k-points, bands at 4 k-points): 23 s on 4 vCPUs (Intel Xeon).", "Our DFT code, r²SCAN DFPT Γ-point phonons, permittivity and Born charges with their ground state (20 atoms, 96 k-points, further k-points of its own for the field's response): 1.8 min on 16 vCPUs (AMD EPYC).", "pydefect, finite-size charge corrections, 12 runs: 2 to 3 s each on 4 vCPUs, summing to 28 s.", "Its runs, timed or not, include those on the perfect crystal, and any on an element, but not those behind its hull of competing phases."]}}